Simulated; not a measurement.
{"formula": "Sr", "space_group": "Fm-3m", "property": "a calculation that gave no result", "of": "the elastic constants, and the bulk, shear and Young's moduli, in a hybrid", "method": {"name": "small strains in a hybrid, starting from the crystal as relaxed in HSEsol", "program": "dft", "in_general": "The crystal is strained slightly along each independent direction, in the hybrid that relaxed it and its own magnetic order. Each cell's atoms are relaxed on a coarse k-mesh, and r²SCAN's change of stress on a fine one corrects for that, except in a magnetic or correlated insulator, or where a strain nearly closes r²SCAN's gap. The moduli are Hill's means at 0 K. The DFT code relaxes the crystal and each strained cell's atoms, and gives the stresses. Our own scripts combine them and fit the constants."}, "notes": ["Its times may leave out other runs that it had begun."], "structure": {"cell": {"a": 6.034}, "sites": [["Sr", "4a", 0, 0, 0]], "relaxed_in": "HSEsol", "starting_structure": "a measured one from the Crystallography Open Database"}, "notes_on_the_results": {"notes": ["The electrons did not reach self-consistency."]}, "run_times": {"this_calculation": ["r²SCAN relaxation in a fixed cell for the elastic constants (1 atom, 19×19×19 k-mesh, spin-polarised, 1 step): 37 s on 4 vCPUs (Intel Xeon).", "r²SCAN relaxation in a fixed cell for the elastic constants (1 atom, 19×19×19 k-mesh, spin-polarised, 1 step): 20 s on 16 vCPUs (AMD EPYC).", "r²SCAN relaxation in a fixed cell for the elastic constants, with its SCF unconverged, 4 runs (1 atom, 19×19×19 k-mesh, spin-polarised): 52 s to 2.6 min each on 16 vCPUs (AMD EPYC), summing to 6.8 min.", "Together these used 1.9 vCPU-hours."]}}